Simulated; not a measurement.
{"formula": "La2SiO5", "space_group": "P2_1/c", "property": "point defect", "of": {"defect": "Al on Si's site"}, "method": {"name": "r²SCAN supercell at one k-point, searched from several starting structures in PBEsol, corrected for its size, and set against HSE06's band edges", "program": "VASP 6.6.1, with our DFT code for the band edges and the permittivity, and pydefect 0.10.1 for the correction", "known_error": "Twenty-four acceptors' levels were 0.26 eV from measured ones on average, and mostly too deep, and localised holes were up to 0.8 eV too deep; formation energies were 0.5 eV off for Schottky and Frenkel pairs, nearly all in halides, and a like calculation of neutral oxygen vacancies was 0.8 eV off."}, "notes": ["Charges from +1 to −1 were calculated, in a supercell of 64 atoms whose images lie 9.7 Å apart. There, at one mean-value k-point, away from Γ, VASP relaxed eight defect structures with PBEsol, and then, with r²SCAN, the best at each charge that the defect held. A relaxation stops, often at its first step in the second functional, once it is predicted to gain under 4 meV more in the first or 8 meV in the second, and that gain is counted. One that runs out of steps may have up to 50 meV left. The size correction (after Kumagai and Oba) uses a static permittivity of 13.3 to 15.9 by axis.", "The remaining notes are on the crystal's structure and ground state.", "The gap in r²SCAN is typically 20 to 30% too narrow, by our tests."], "caution": "Some of these results are doubtful; see the notes after them.", "values": {"host_band_gap_eV": 6.24, "stable_charges": [0, -1], "further_charges_may_be_stable": true, "transition_levels": [{"charges": "0/-1", "above_valence_band_eV": 0.97, "below_conduction_band_eV": 5.26, "kind": "hole localised at the defect"}], "formation_energy_with_fermi_level_at_valence_band_top_eV": {"+1": 2.13, "0": 1.73, "-1": 2.7}, "formation_energy_with_fermi_level_in_mid_gap_eV": -0.42, "growth_for_these_energies": {"favours_the_defect": "most", "chemical_potentials_from_elements_at_0_K_eV": {"Al": -7.22, "Si": -8.2}, "in_equilibrium_with": ["O₂ gas at 1000 K and 1 bar", "solid La₄SiO₈ (structure by analogy)", "solid LaAlO₃ from the Materials Project"]}, "unpaired_electrons": {"0": 1, "-1": 0}, "capture_of_a_carrier": {"charge_before": 0, "captures": "electron", "zero_phonon_line_eV": 5.26, "relaxation_energy_eV": 1.33, "mean_phonon_energy_meV": 49, "huang_rhys_factor": 26.9, "classical_barrier_to_nonradiative_capture_eV": 2.92, "emission_peak_if_radiative_eV": 3.94, "emission_width_at_300_K_eV": 0.7}}, "structure": {"cell": {"a": 9.307, "b": 7.591, "c": 7.023, "beta": 108.86}, "sites": [["La", "4e", 0.0106, 0.125, 0.233], ["La", "4e", 0.3895, 0.1566, 0.0947], ["Si", "4e", 0.299, 0.5755, 0.0421], ["O", "4e", 0.112, 0.1269, 0.9531], ["O", "4e", 0.1207, 0.6313, 0.9944], ["O", "4e", 0.2916, 0.0725, 0.3674], ["O", "4e", 0.3656, 0.0372, 0.7515], ["O", "4e", 0.4087, 0.7412, 0.0529]], "relaxed_in": "r²SCAN", "starting_structure": "a calculated one from the Materials Project"}, "ground_state": {"method": "r²SCAN", "program": "our DFT code", "energy_above_hull_meV_per_atom": 0, "magnetic_order": "none"}, "notes_on_the_results": {"notes": ["Aligned by the mean electrostatic potential, HSE06's valence-band top lies 0.71 eV below r²SCAN's, and its conduction-band bottom 0.40 eV above r²SCAN's, whose gap is 5.13 eV with the supercell's settings. Unless it is said below, a deep level stays put while those edges move, so its depth changes by that edge's shift.", "At the level (0/−1) the hole is localised on a single O (one with 1 Al and 3 La neighbours). Its energy is taken from the orbital that it empties, in the distorted cell with that orbital filled, since r²SCAN would spread it out, and moves with the valence-band top from r²SCAN to HSE06. It isn't known whether the defect can turn positive, since no starting structure put a second hole into the first one's distortion.", "At a charge of −1, it has 4 O at 1.73 to 1.77 Å, where Si had 4 O at 1.61 to 1.65 Å. At a charge of 0 the defect has the localised hole. 69% of its orbital is on one O, with 18% in all on two more O nearby. The first O's bond to Al, of 1.76 Å, lengthens by 0.04 Å, and its 3 bonds to La, of 2.44 to 2.54 Å, lengthen by between 0.03 and 0.49 Å. The O moves 0.29 Å relative to those neighbours.", "At a charge of +1 it or the atoms near it can rearrange, but the best such structure that was found misses being stable by 0.41 eV where it comes nearest: it has 4 O at 1.68 to 1.77 Å, where Si had 4 O at 1.61 to 1.65 Å, and lies 0.3 Å off the site, and one O atom has moved 0.9 Å off its site.", "At a charge of 0 the defect can capture an electron from the conduction-band bottom, which frees 5.26 eV. The atoms then move, by 4.3 amu^½ Å in mass-weighted distance, and give 1.33 eV to phonons, so the emission peaks at 3.94 eV. Of that relaxation, 0.40 eV is the correction for the cell's size, mostly for the ions' polarisation beyond it. The motion and its forces are only those within the cell. By the forces that set off that motion, the phonons' mean energy is 49 meV, and so the Huang–Rhys factor is 27. That makes the band 0.60 eV wide at half its height in the cold, and 0.70 eV at 300 K. The two states' parabolas cross 2.9 eV up, which is the classical barrier to capture without light. Any error in HSE06's gap passes into these energies. Stiff modes rule the phonons' mean energy, so the Huang–Rhys factor is a lower bound. In our tests in GaN, this method's emission peaks were 0.15 to 0.9 eV too low.", "Much of the conduction-band bottom lies on La, whose 4f levels r²SCAN misplaces, so the defect's levels are less sure than usual.", "By this method a hole also traps itself in the perfect crystal, by 0.65 eV, so no more than the rest of its depth binds it to the defect.", "O₂ is taken as no richer than at 1000 K and 1 bar, and all else is at 0 K. With the Fermi level less than 3.54 eV below the conduction-band bottom its energy is below zero, so it would form until it had pushed the Fermi level back.", "Only the nearest neighbours are listed, so longer bonds may be left out. HSE06 often makes so wide a gap too narrow, by a few tenths of an eV or, in the widest, by over 2 eV, so levels may lie further from one edge or both than is given, and one just inside the true gap may be missed. The edges' error also passes into the formation energies of charged states, and of those with a shallow or localised carrier.", "The remaining notes are on the crystal's structure and ground state.", "Learned potentials relaxed some other structures of this formula and put them higher, and DFT didn't calculate them, so one may still be lower."]}, "run_times": {"this_property": ["Our DFT code, r²SCAN single point (32 atoms, 24 k-points): 11 s on 4 vCPUs (AMD EPYC).", "Our DFT code, HSE06 single point with band energies (32 atoms, 12 k-points, bands at 4 k-points): 3.3 min on 16 vCPUs (AMD EPYC).", "Our DFT code, r²SCAN single point with band energies (32 atoms, 54 k-points, bands at 4 k-points): 13 s on 16 vCPUs (Intel Xeon).", "Our DFT code, r²SCAN DFPT Γ-point phonons, permittivity and Born charges with their ground state (32 atoms, 24 k-points, further k-points of its own for the field's response): 65 s on 16 vCPUs (AMD EPYC).", "pydefect, finite-size charge corrections, 15 runs: 2 to 4 s each on 4 vCPUs, summing to 41 s.", "Its runs, timed or not, include those on the perfect crystal, and any on an element, but not those behind its hull of competing phases."]}}